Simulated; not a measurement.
{"formula": "Zn4Al3", "space_group": "C2/m", "property": "Bader charges", "method": {"name": "r²SCAN, with Bader's analysis of the density", "program": "our DFT code", "known_error": "In our tests on over 100 crystals, our DFT code's and VASP's mean charges of an element differed by 0.01 e in the median, and by about 0.3 e at most, in perchlorates, where our DFT code's match a calculation with all the electrons."}, "notes": ["Sites are numbered by element in the order of the structure's list, and are given only where an element's atoms differ by 0.05 e or more.", "A Bader charge is not an oxidation state: in a salt it's usually smaller, and in an alloy it also counts how the atoms share the space.", "Our own script averages the atoms' charges, and gives any maximum of the density on a bond between two like atoms of a non-metal or metalloid to those atoms.", "Electrons between the atoms, as in an electride, count as an atom's unless the density has a maximum there."], "caution": "The crystal's structure or ground state is in some doubt; see the notes after the results.", "structure": {"cell": {"a": 13.286, "b": 2.872, "c": 6.285, "beta": 112.47}, "sites": [["Zn", "4i", 0.0901, 0, 0.7023], ["Zn", "4i", 0.3861, 0, 0.6223], ["Al", "2a", 0, 0, 0], ["Al", "4i", 0.2243, 0, 0.1663]], "relaxed_in": "r²SCAN", "starting_structure": "a calculated one from the Alexandria database"}, "values": {"mean_charges_e": {"Zn": -0.4, "Al": 0.54}, "charges_of_unlike_sites_e": {"Al1": 0.65, "Al2": 0.48}, "mean_basin_volumes_Å3": {"Zn": 17.1, "Al": 14.2}}, "ground_state": {"method": "r²SCAN", "program": "our DFT code", "energy_above_hull_meV_per_atom": 82, "magnetic_order": "none"}, "notes_on_the_results": {"notes": ["The remaining notes are on the crystal's structure and ground state.", "Another structure of this formula, one from Alexandria in space group P-1, lies 36 meV per atom below the crystal."]}, "run_times": {"this_property": ["Our DFT code, r²SCAN single point with Bader charges (7 atoms, 768 k-points): 51 s on 4 vCPUs (Intel Xeon)."]}}